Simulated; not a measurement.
{"formula": "MnNbMoO6", "space_group": "P4_2nm", "property": "altermagnetism and spin splitting", "method": {"name": "r²SCAN+U (U = 1.7 eV on Mn and 2.7 eV on Mo)", "program": "dft", "known_error": "Its classing of a given order agreed with a second analysis for all 137 antiferromagnets in our tests, so it is as sure as the calculated order and structure."}, "notes": ["The remaining notes are on the crystal's structure and ground state.", "The gap in r²SCAN+U may be too narrow, but a U on Mo or W can also open a gap in a crystal that is really a metal.", "r²SCAN+U can choose the wrong magnetic order, or give one to a crystal that really has none."], "structure": {"cell": {"a": 4.697, "c": 9.436}, "sites": [["Mn", "2a", 0, 0, 0], ["Nb", "2a", 0, 0, 0.3413], ["Mo", "2a", 0, 0, 0.6666], ["O", "4c", 0.1898, 0.1898, 0.499], ["O", "4c", 0.2081, 0.2081, 0.8225], ["O", "4c", 0.215, 0.215, 0.1787]], "relaxed_in": "r²SCAN+U (U = 1.7 eV on Mn and 2.7 eV on Mo)", "starting_structure": "a calculated one from the Alexandria database"}, "values": {"is_altermagnet": false, "largest_spin_moment_within_a_sphere_μB": 4.06, "best_other_order_less_best_altermagnet_meV_per_magnetic_atom": -19}, "ground_state": {"method": "r²SCAN+U", "program": "dft", "energy_above_hull_meV_per_atom": 52, "magnetic_order": "antiferromagnetic"}, "notes_on_the_results": {"notes": ["In the calculated order, spins are opposed in all of the Mn–Mo pairs at 3.15 Å and in half at 3.67 Å. The real crystal's pattern can be another.", "It isn't an altermagnet, since a translation takes one spin's atoms to the other's, which makes the two spins' bands the same at every k-point. Of the orders that were searched, the best altermagnet lies 19 meV per Mn or Mo atom higher."]}}